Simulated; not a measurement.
{"material": "amorphous SiO₂/largely crystalline HfO₂ with an oxide layer of 50% Ge and 50% Lu, at 10.9×10¹⁴ cations/cm²", "family": "thinner and thicker dipole layers between amorphous silica and largely crystalline hafnia", "design": {"dopant": "Ge", "codopant": "Lu", "share": 50, "cations": 12}, "added_cations_1e14_per_cm2": {"Ge": 5.44, "Lu": 5.44}, "method": "Learned potentials made this structure. NEP89 quenched the two films, and PET-MAD relaxed them, and then, with every mass set to 25 u, melted the middle of the stack at 5000 K, held it at 3200 K for 4.5 ps, cooled it to 1400 K in 9 ps and then to 100 K, and relaxed it. r²SCAN at 500 eV (PAW, Γ point, dipole correction) then relaxed it for up to 12 steps, towards 0.12 eV/Å. Atoms tagged 0 stayed where the potentials put them, and those tagged 2 moved as one body. The undoped stacks' and crystalline oxides' values were calculated beforehand in the DFT code, with the same PAW files. A threshold shift is the vacuum step of a blank, which is the same stack with a layer of HfO₂, less this stack's. The blank's layer has as many cations as this one. What HSE06 adds to the blank is taken from a blank with eight. No cell was tested for whether bonds still join the silica to the hafnia.", "check_against_measurements": "At this dose the method failed its check. With La, Al and Y, mean shifts from the blank were 0.37 V off, where predicting no shift gives 0.29, though the three came out in the measured order. From the stack with no layer, which wasn't the check's zero, they were 0.20 V off. The measured values were interpolated or scaled from other doses, and the other elements and quantities are unchecked at this one. No measured shift was compared for Ge. No measured shift was compared for Lu.", "limits": "There is no silicon channel, gate metal or fixed charge, and the layer was put at the interface by hand. The potentials have no explicit long-range electrostatics. PET-MAD's energies favour large dipoles more than r²SCAN's do, so it probably exaggerates differences between layers. The slab's free faces can set its gap. The melt's height is fixed by an assumed volume for each oxide, which the added thickness mostly repeats.", "note": "This is one small glass. Its step scatters from glass to glass by 0.6 to 1.2 V, depending on the layer, so only the mean of many is a prediction. A state's shares are as the DFT code divides it among the atoms, and another division would give other shares.", "zero_of_the_shifts": "The blank only adds HfO₂ to HfO₂, which should shift nothing, yet its vacuum step lies 0.41 ± 0.05 V from that of the stack with no layer, for an unknown cause. So the zero of these shifts is unsure by about that much, and those from the blank were mostly more negative than the measured ones. This layer's mean shift is negative from the blank and positive from the stack with no layer, so the calculation doesn't show which way it moves a threshold.", "threshold_shift_of_all_cells_V": {"mean": -0.181, "standard_error": 0.082, "cells": 127, "mean_from_the_stack_with_no_layer": 0.219}, "r2SCAN": {"vacuum_step_hafnia_less_silica_eV": -2.103, "slab_gap_eV": 2.233, "highest_filled_state_shares": {"O": 0.93, "Si": 0.07, "Hf": 0.0, "Lu": 0.0, "Ge": 0.0}, "lowest_empty_state_shares": {"O": 0.58, "Si": 0.05, "Hf": 0.04, "Lu": 0.07, "Ge": 0.26}, "threshold_shift_V": 0.272, "largest_force_left_eV_per_angstrom": 0.113, "dopants": {"Ge": {"effective_coordination_number": 3.93, "oxygen_bond_angstrom": 1.749, "share_of_its_oxygens_on_Si": 0.32, "share_of_its_oxygens_on_Hf": 0.36}, "Lu": {"effective_coordination_number": 5.2, "oxygen_bond_angstrom": 2.194, "share_of_its_oxygens_on_Si": 0.44, "share_of_its_oxygens_on_Hf": 0.48}}, "Si_O_Si_bridges": 40, "oxygens_on_one_Si": 16, "O_O_bonds": 0}, "structure_from_the_learned_potentials": {"cell_angstrom": [10.5, 10.5, 31.0], "elements": "O Si O Si O O O Si Si Si Si O O O O O O O Si O O O O O O O O Si Si O O O Si Si Si Si O O O O O Si O Si Si O O Si O O O Si Si Si O O Si O O O O O O O O O O Si Si O O Si O O O Hf Hf O O O O Hf Hf O O Hf O O O Hf Hf O Hf O O O O O O Hf Hf Hf O Hf Hf O O O O O O O O O Hf Hf Hf O O O O Hf Hf O O O Hf O O Hf O Hf Hf O Hf O O O O Hf O O O O Lu O O O O O O Ge O Ge O Lu O O O O Lu Ge Lu O Ge O O Ge O O Lu O Lu O Ge O O", "tags": "000111001000100001110011001000101100001100001110000111111100111110111110122111221122221221111121112222111211111111122221222222111121212122122222111111111111111111111111111111111", "positions_angstrom": [[5.39, 8.342, 6.047], [2.246, 3.444, 6.131], [2.34, 6.485, 8.115], [2.163, 9.492, 13.016], [9.191, 5.18, 10.99], [3.443, 8.55, 12.603], [1.194, 2.421, 5.413], [0.856, 8.887, 6.629], [7.673, 4.663, 10.327], [4.861, 2.137, 6.746], [2.404, 6.354, 6.486], [0.125, 1.775, 7.738], [9.876, 10.074, 10.47], [1.341, 10.381, 6.192], [5.27, 7.155, 8.363], [6.27, 3.005, 6.757], [5.158, 4.375, 8.606], [3.31, 3.707, 10.317], [0.508, 0.668, 11.007], [6.56, 7.84, 17.869], [3.773, 2.955, 5.838], [7.704, 4.504, 8.641], [2.6, 10.324, 14.31], [4.01, 1.268, 16.689], [3.962, 6.274, 6.117], [1.108, 8.76, 8.227], [2.45, 8.06, 10.29], [6.443, 4.4, 7.61], [5.823, 9.786, 6.661], [7.312, 9.922, 6.072], [7.436, 0.539, 10.51], [1.628, 7.661, 5.891], [8.628, 6.86, 15.882], [6.907, 1.903, 11.167], [0.986, 2.712, 8.718], [5.941, 8.342, 9.218], [6.418, 5.698, 6.618], [5.719, 9.681, 8.289], [1.702, 10.367, 11.744], [0.896, 8.506, 13.38], [4.353, 1.982, 8.297], [0.433, 1.247, 6.235], [5.031, 0.62, 6.187], [8.786, 10.09, 6.625], [2.301, 4.645, 14.307], [5.076, 8.36, 10.584], [3.696, 6.15, 11.373], [1.553, 7.498, 9.129], [9.752, 8.802, 6.362], [9.444, 0.815, 5.773], [1.853, 4.984, 5.796], [2.928, 4.758, 11.487], [0.119, 5.246, 10.24], [3.735, 7.761, 11.231], [10.287, 1.659, 12.034], [3.127, 4.182, 12.981], [5.39, 7.815, 16.728], [5.537, 2.402, 10.505], [0.121, 3.906, 9.366], [8.699, 10.322, 8.24], [7.528, 8.536, 9.694], [6.492, 5.426, 10.934], [7.99, 3.115, 10.979], [0.247, 6.688, 9.599], [1.29, 1.631, 9.904], [2.088, 3.343, 7.73], [1.251, 4.961, 11.4], [8.397, 9.953, 9.769], [4.568, 3.128, 9.449], [3.894, 8.012, 17.379], [6.654, 1.711, 12.759], [5.295, 6.881, 6.761], [8.352, 8.987, 20.129], [7.719, 0.517, 25.582], [7.391, 9.267, 23.769], [4.461, 5.741, 21.578], [0.327, 8.95, 17.847], [8.839, 3.886, 21.576], [10.16, 0.522, 25.532], [4.862, 9.273, 23.573], [2.164, 6.265, 14.331], [9.93, 9.344, 21.451], [1.028, 4.017, 24.058], [2.468, 4.016, 25.584], [4.909, 7.522, 25.531], [8.864, 5.767, 25.158], [6.17, 2.246, 20.042], [7.719, 4.017, 25.587], [2.141, 2.267, 23.77], [10.02, 2.205, 21.384], [7.232, 0.472, 20.289], [1.3, 8.438, 16.109], [10.288, 1.683, 18.032], [3.619, 4.011, 21.403], [2.469, 0.516, 25.584], [3.453, 0.537, 21.651], [5.861, 9.333, 19.999], [8.727, 0.554, 21.697], [7.391, 2.268, 23.771], [3.613, 5.766, 25.159], [3.614, 9.265, 25.158], [6.278, 4.018, 24.059], [5.308, 3.746, 17.218], [10.245, 5.611, 21.446], [6.872, 7.539, 19.965], [2.141, 9.267, 23.77], [3.322, 7.383, 21.355], [5.066, 6.411, 19.703], [10.433, 5.101, 19.514], [6.115, 4.311, 21.872], [7.249, 4.919, 19.219], [1.295, 7.358, 18.8], [0.639, 5.655, 16.677], [3.307, 4.269, 15.585], [4.566, 2.263, 21.279], [1.028, 0.517, 24.059], [8.865, 2.268, 25.16], [10.16, 4.022, 25.528], [10.114, 2.274, 23.574], [5.957, 7.534, 21.885], [7.719, 7.517, 25.584], [1.029, 7.517, 24.056], [8.864, 9.267, 25.158], [2.468, 7.516, 25.582], [10.113, 9.276, 23.572], [10.112, 5.776, 23.573], [4.522, 9.277, 21.492], [0.776, 3.966, 21.974], [5.983, 0.477, 21.921], [2.102, 0.482, 20.084], [2.141, 5.766, 23.77], [3.296, 7.356, 19.216], [6.278, 7.517, 24.058], [3.454, 1.952, 19.527], [6.278, 0.516, 24.058], [8.254, 6.356, 21.096], [7.391, 5.766, 23.772], [10.16, 7.522, 25.529], [0.376, 7.517, 21.832], [3.614, 2.266, 25.16], [4.863, 2.273, 23.576], [4.909, 4.021, 25.531], [4.91, 0.519, 25.53], [4.862, 5.776, 23.574], [2.959, 9.882, 16.247], [5.25, 6.444, 15.862], [8.59, 3.276, 14.156], [5.445, 9.44, 16.093], [7.539, 7.929, 15.348], [0.836, 3.95, 14.205], [2.75, 5.229, 18.631], [0.893, 7.397, 14.718], [0.411, 9.693, 19.761], [5.065, 4.701, 15.772], [9.271, 7.781, 17.164], [7.802, 9.377, 16.82], [5.877, 3.991, 14.414], [3.235, 9.304, 19.757], [1.064, 2.951, 17.148], [0.771, 2.048, 19.802], [9.893, 4.128, 15.878], [7.5, 4.717, 20.894], [7.17, 3.09, 18.217], [8.896, 2.728, 17.073], [5.623, 0.739, 16.587], [9.552, 10.428, 17.272], [6.719, 0.62, 17.946], [1.05, 5.62, 18.315], [6.763, 1.401, 15.442], [1.621, 0.149, 17.798], [9.9, 3.526, 12.533], [8.739, 1.857, 19.542], [3.118, 3.138, 17.755], [0.801, 0.481, 21.885], [6.968, 2.648, 14.178], [9.808, 6.655, 14.725], [8.186, 5.393, 16.308]]}, "structure_after_r2SCAN": {"cell_angstrom": [10.5, 10.5, 31.0], "elements": "O Si O Si O O O Si Si Si Si O O O O O O O Si O O O O O O O O Si Si O O O Si Si Si Si O O O O O Si O Si Si O O Si O O O Si Si Si O O Si O O O O O O O O O O Si Si O O Si O O O Hf Hf O O O O Hf Hf O O Hf O O O Hf Hf O Hf O O O O O O Hf Hf Hf O Hf Hf O O O O O O O O O Hf Hf Hf O O O O Hf Hf O O O Hf O O Hf O Hf Hf O Hf O O O O Hf O O O O Lu O O O O O O Ge O Ge O Lu O O O O Lu Ge Lu O Ge O O Ge O O Lu O Lu O Ge O O", "tags": "000111001000100001110011001000101100001100001110000111111100111110111110122111221122221221111121112222111211111111122221222222111121212122122222111111111111111111111111111111111", "positions_angstrom": [[5.39, 8.342, 6.047], [2.246, 3.444, 6.131], [2.34, 6.485, 8.115], [2.094, 9.388, 13.017], [9.161, 5.147, 10.981], [3.411, 8.501, 12.613], [1.194, 2.421, 5.413], [0.856, 8.887, 6.629], [7.643, 4.632, 10.326], [4.861, 2.137, 6.746], [2.404, 6.354, 6.486], [0.125, 1.775, 7.738], [9.878, 10.05, 10.466], [1.341, 10.381, 6.192], [5.27, 7.155, 8.363], [6.27, 3.005, 6.757], [5.158, 4.375, 8.606], [3.296, 3.7, 10.33], [0.505, 0.645, 11.004], [6.281, 7.571, 17.939], [3.773, 2.955, 5.838], [7.704, 4.504, 8.641], [2.463, 10.143, 14.379], [3.759, 1.03, 16.728], [3.962, 6.274, 6.117], [1.108, 8.76, 8.227], [2.465, 8.032, 10.29], [6.443, 4.4, 7.61], [5.823, 9.786, 6.661], [7.312, 9.922, 6.072], [7.43, 0.516, 10.483], [1.628, 7.661, 5.891], [8.44, 6.641, 15.845], [6.861, 1.85, 11.155], [0.986, 2.712, 8.718], [5.941, 8.342, 9.218], [6.418, 5.698, 6.618], [5.719, 9.681, 8.289], [1.668, 10.329, 11.779], [0.828, 8.367, 13.304], [4.353, 1.982, 8.297], [0.433, 1.247, 6.235], [5.031, 0.62, 6.187], [8.786, 10.09, 6.625], [2.127, 4.508, 14.32], [5.075, 8.33, 10.591], [3.678, 6.112, 11.434], [1.553, 7.498, 9.129], [9.752, 8.802, 6.362], [9.444, 0.815, 5.773], [1.853, 4.984, 5.796], [2.89, 4.726, 11.518], [0.103, 5.237, 10.256], [3.738, 7.719, 11.242], [10.271, 1.631, 12.028], [3.015, 4.112, 13.01], [5.136, 7.543, 16.77], [5.515, 2.384, 10.491], [0.121, 3.906, 9.366], [8.699, 10.322, 8.24], [7.53, 8.519, 9.685], [6.464, 5.372, 10.951], [7.948, 3.075, 11.004], [0.248, 6.679, 9.61], [1.285, 1.619, 9.908], [2.088, 3.343, 7.73], [1.227, 4.954, 11.415], [8.403, 9.93, 9.76], [4.554, 3.131, 9.446], [3.637, 7.727, 17.423], [6.551, 1.57, 12.725], [5.295, 6.881, 6.761], [8.018, 8.665, 20.197], [7.306, 0.182, 25.654], [6.978, 8.932, 23.841], [4.095, 5.413, 21.637], [0.071, 8.678, 17.871], [8.467, 3.546, 21.627], [9.747, 0.187, 25.603], [4.45, 8.938, 23.645], [1.993, 6.125, 14.401], [9.598, 9.023, 21.496], [0.616, 3.682, 24.13], [2.056, 3.68, 25.656], [4.497, 7.186, 25.603], [8.452, 5.432, 25.23], [5.858, 1.918, 20.133], [7.306, 3.682, 25.658], [1.729, 1.932, 23.842], [9.664, 1.871, 21.444], [6.897, 0.139, 20.385], [1.048, 8.25, 16.108], [9.992, 1.403, 18.108], [3.259, 3.679, 21.491], [2.056, 0.181, 25.656], [3.099, 0.225, 21.71], [5.523, 9.019, 20.069], [8.367, 0.218, 21.783], [6.978, 1.933, 23.842], [3.201, 5.431, 25.231], [3.202, 8.93, 25.23], [5.866, 3.683, 24.131], [5.052, 3.469, 17.252], [9.861, 5.28, 21.509], [6.532, 7.228, 20.028], [1.728, 8.932, 23.841], [2.963, 7.045, 21.385], [4.754, 6.094, 19.768], [10.151, 4.862, 19.584], [5.749, 3.987, 21.94], [6.912, 4.559, 19.264], [1.018, 7.082, 18.807], [0.389, 5.367, 16.708], [3.085, 4.051, 15.608], [4.22, 1.94, 21.335], [0.615, 0.182, 24.13], [8.452, 1.932, 25.231], [9.747, 3.687, 25.6], [9.701, 1.939, 23.646], [5.587, 7.217, 21.959], [7.307, 7.182, 25.655], [0.616, 7.182, 24.128], [8.452, 8.932, 25.23], [2.056, 7.18, 25.654], [9.7, 8.941, 23.644], [9.7, 5.441, 23.644], [4.164, 8.955, 21.549], [0.379, 3.633, 22.048], [5.613, 0.142, 21.996], [1.784, 0.173, 20.125], [1.728, 5.43, 23.841], [3.002, 7.039, 19.24], [5.866, 7.182, 24.13], [3.14, 1.66, 19.578], [5.865, 0.181, 24.129], [7.874, 6.014, 21.157], [6.979, 5.431, 23.844], [9.747, 7.187, 25.6], [-0.002, 7.184, 21.909], [3.201, 1.931, 25.232], [4.451, 1.938, 23.647], [4.496, 3.686, 25.602], [4.497, 0.183, 25.602], [4.45, 5.44, 23.646], [2.731, 9.629, 16.32], [5.03, 6.171, 15.914], [8.445, 3.003, 14.182], [5.179, 9.173, 16.136], [7.292, 7.69, 15.395], [0.664, 3.821, 14.212], [2.455, 4.934, 18.697], [0.713, 7.28, 14.654], [0.085, 9.378, 19.812], [4.847, 4.433, 15.807], [9.038, 7.519, 17.184], [7.535, 9.114, 16.885], [5.698, 3.749, 14.457], [2.917, 8.984, 19.822], [0.8, 2.637, 17.212], [0.449, 1.745, 19.89], [9.698, 3.808, 15.912], [7.127, 4.37, 20.942], [6.866, 2.722, 18.281], [8.626, 2.478, 17.158], [5.364, 0.488, 16.562], [9.286, 10.165, 17.336], [6.426, 0.346, 17.957], [0.755, 5.344, 18.354], [6.516, 1.14, 15.424], [1.372, -0.137, 17.886], [9.73, 3.461, 12.531], [8.422, 1.516, 19.614], [2.85, 2.854, 17.784], [0.438, 0.148, 21.956], [6.806, 2.422, 14.203], [9.618, 6.587, 14.673], [8.038, 5.152, 16.209]]}, "run_times": ["melt and quench of 2 cells with the learned potential PET-MAD, 64 runs (177 atoms): 4,263 to 6,006 s each on 4 vCPUs (AMD EPYC).", "r²SCAN relaxation, 127 runs (177 atoms): 154 to 1,325 s each on 16 vCPUs (AMD EPYC, Intel Xeon).", "HSE06 single point, 4 runs (177 atoms): 616 to 988 s each on 16 vCPUs (AMD EPYC, Intel Xeon).", "r²SCAN relaxation (177 atoms): 655 s on 16 vCPUs (Intel Xeon)."]}